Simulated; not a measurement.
{"formula": "EuYb2SbI3", "space_group": "P4/mmm", "property": "magnetic ordering temperature, exchange couplings and magnons", "method": {"name": "r²SCAN+U (U = 5.4 eV on Eu) linear response, with a classical Monte Carlo", "program": "The DFT code and UppASD 6.0.2"}, "notes": ["These values belong to the calculated collinear order, which may well not be the real one, and another order would have others.", "The spins are turned slightly, with all the electrons free to relax, and the energy is mapped on E = −Σ J e·e over pairs of unit vectors, so a positive J favours parallel spins.", "The model leaves out anisotropy, which can hold a collinear order against a small gain.", "The Curie–Weiss temperature is much rougher than an ordering temperature, and can have the wrong sign where couplings compete.", "A coupling's neighbours are the number of such pairs that an atom of its first site has, on average.", "The values leave out spin–orbit coupling.", "The remaining notes are on the crystal's structure and ground state.", "r²SCAN can make the volume of a compound of divalent Eu 5% too small. r²SCAN binds trivalent Yb too weakly, by about 0.6 eV for each Yb atom beyond its usual error, and divalent YbCl₂ by 0.4, in our tests against measurement."], "caution": "Some of these results are doubtful; see the notes after them.", "structure": {"cell": {"a": 6.316, "c": 6.36}, "sites": [["Eu", "1a", 0, 0, 0], ["Yb", "2e", 0, 0.5, 0.5], ["Sb", "1b", 0, 0, 0.5], ["I", "1d", 0.5, 0.5, 0.5], ["I", "2f", 0, 0.5, 0]], "relaxed_in": "r²SCAN+rVV10", "starting_structure": "a calculated one from the Open Quantum Materials Database"}, "values": {"curie_temperature_K": null, "mean_field_temperature_K": null, "curie_weiss_temperature_K": -23, "model_keeps_the_order": false, "magnon_bandwidth_meV": null, "mean_spins_with_what_they_induce_μB": {"Eu": 7.01}, "chief_couplings": [{"pair": "Eu–Eu", "distance_Å": 6.32, "neighbours": 4, "J_meV": -0.4}, {"pair": "Eu–Eu", "distance_Å": 6.36, "neighbours": 2, "J_meV": -2.4}, {"pair": "Eu–Eu", "distance_Å": 8.96, "neighbours": 8, "J_meV": 0.04}]}, "ground_state": {"method": "r²SCAN+rVV10", "program": "dft", "energy_above_hull_meV_per_atom": 30, "magnetic_order": "ferromagnetic", "kind_of_order_is_decided_in_this_method": false}, "notes_on_the_results": {"notes": ["An oxide or a halide without a gap is often a false metal, whose couplings can be far from the real crystal's.", "Europium's couplings are weak, so they can be sensitive to the PAW data, to the U, and to the orbitals on which that acts, which here are orthogonalised pseudo-atomic ones.", "In this calculation it is a metal.", "All of one atom's couplings add up to: Eu −5.87 meV. The model fades them out between 12 and 24 Å, and each sum is of the faded ones, though the chief couplings are given whole.", "Cooled in UppASD, the model ends in another collinear order, 6.2 meV per spin below this order. In that state the Eu–Eu pairs at 6.32 Å that are parallel in this order have a mean cosine of −1.00, and the Eu–Eu pairs at 6.36 Å that are parallel in this order have a mean cosine of −1.00.", "In a classical Monte Carlo (UppASD) the cooled state orders at 15 K, against 26 K in mean field. Since that state isn't the collinear order that was calculated, neither of its temperatures is given as a value. Couplings from small turns may not hold so far from the calculated order, so they suggest only that turning some spins would lower it.", "The response is on a k-mesh of 384 points, with a smearing of 0.1 eV.", "A metal's distant couplings converge slowly. In our test on 142 metals of up to 16 atoms, by the force theorem, a k-mesh 1.5 times as fine, with the couplings faded out by 36 Å, changed the mean-field temperature by a median 1%. It changed those stiffnesses and magnon speeds that we would give as values by a median 3%, and one in ten by over 14%, and it reversed the order's stability against small turns in 9 of the metals.", "The remaining notes are on the crystal's structure and ground state.", "The magnetic order is undecided, since the lowest states are too close to rank with confidence.", "r²SCAN puts europium's and ytterbium's filled 4f states too high, which often closes a gap, and then makes its magnetic order unreliable. In that functional the crystal's electrons nearly fill whole bands, so the real one may well be a semiconductor.", "r²SCAN+rVV10 can choose the wrong magnetic order in a metal."]}, "run_times": {"this_property": ["r²SCAN+U single point (7 atoms, 54 k-points, spin-polarised, light settings): 18 s on 4 vCPUs (AMD EPYC).", "r²SCAN+U single point with exchange couplings (7 atoms, 384 k-points, spin-polarised): 5.9 min on 16 vCPUs (Intel Xeon).", "UppASD, classical Heisenberg Monte Carlo temperature scan with the model's ground state (1 spin and 125 couplings per cell, supercells of some thousands of spins): 2.5 min on 2 vCPUs (AMD EPYC).", "Together these used 1.7 vCPU-hours."]}}